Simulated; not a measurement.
{"step": "Ni(acac)2* → Ni(acac)* + acac*", "abbreviations": {"acac": "acetylacetonate, C5H7O2"}, "face": "NiSi(111)", "about": "Part of a network of reactions for the thermal atomic layer deposition of NiSi on itself. The slab was cut from the crystal at rev-vdW-DF2's lattice (a = 5.156, b = 3.364, c = 5.600 Å), and is 8.2 Å thick, with its lowest 57% of atoms held and Ni and Si outermost. In rev-vdW-DF2 it had the lowest surface energy, by only 1 to 3%, of 39 endings of 9 low-index faces that aren't polar, each in its smallest cell, at chemical potentials midway between those of the film's equilibria with its two neighbouring solids. In rev-vdW-DF2's tests of this slab with Cl, CO and an adatom, a finer k-mesh than the energies' moved an energy of adsorption by up to 0.01 eV (0.8%), a wider cell (where the site was the same) by 0.009 eV (0.7%), and more held layers by 0.03 eV (2.3%), where the percentages are of those energies' mean size.", "method": "Plane-wave PAW DFT in our DFT code. rev-vdW-DF2 made the structures and vibrations, from starts that learned potentials proposed, and r²SCAN+rVV10, optB88-vdW and RPBE are single points on those structures. optB88-vdW is close kin to rev-vdW-DF2, so their agreement shows little, and RPBE has no dispersion, so it binds large fragments too weakly. A star marks what is adsorbed. Each fragment is alone in its cell on a clean face, where a film that grows is crowded and rough. Energies are electronic, with no zero-point energy unless they say so. The slab is Ni56Si64, with its lowest 68 atoms held, in a cell of 1.54 nm² by 27.5 Å, with a dipole correction. Its k-mesh is 2×2 shifted for structures and 3×3 shifted for energies, which are extrapolated from a Gaussian smearing of 0.2 eV. Each energy had a search for lower electronic states. rev-vdW-DF2's also tested for a magnet, and the other methods have spin only where it found one. Wavenumbers are with the slab held still, so by the reduced mass the stretch of a bond to one of its atoms is too low, by up to about half where that atom is much the lighter. Reactants and products are each at their lowest found, and apart, from runs that aren't among those timed here. For a metal complex that any cycle doses, a whole silane, H2, O2, O3 and N2O, that is only among the forms in which it lands from the gas. Free molecules and solids were relaxed in rev-vdW-DF2 too, in cells and meshes of their own, and each method has one cutoff for them and the slab. Atoms count as bonded within 1.22 times the sum of their covalent radii plus 0.1 Å, and hollows of different stacking aren't told apart.", "search": "The learned potential PET-MAD began 32 scans, and refined the lowest. Another learned potential climbed from 32 copies of the lowest tops. DFT tried 2 of the lowest paths, and a lower one may exist. Moves between sites and conformers are taken to be faster than the step. One calculator jumped between all these structures, which is the likely cause of any warning on its trajectory's energy.", "known_errors": ["Against 15 barriers of small molecules on Ru, Rh, Ir and NiAl, derived from measurements (three are those of functionals that match molecular beams, one of them RPBE), the mean absolute error was 0.41 eV (46% of the mean size) in rev-vdW-DF2, 0.50 (55%) in r²SCAN+rVV10, 0.35 (39%) in optB88-vdW and 0.16 (18%) in RPBE. On average rev-vdW-DF2 put the 7 from the gas 0.56 eV (77%) too low, the 5 splittings on the surface 0.29 eV (31%) too low and the 3 recombinations 0.28 eV (22%) too high. In rev-vdW-DF2, 29 differences between them of over 0.2 eV (0.87 on average) were 58% off, and 86% had the right sign. So rev-vdW-DF2 missed our pass mark (0.2 eV and 25%, with differences under 50% off and 85% right in sign). RPBE met it. Trends between faces are barely tested. No measured case had a halogen, a precursor or a large ligand, or was on Mo or a silicide.", "In all 26 whole reactions that were checked against tabulated enthalpies (of metal halides, carbonyls and RuO₄), all four methods put the way from the gaseous precursor to the film too far uphill, by a mean 1.6 to 1.9 eV a molecule (47% to 57% of the mean size). Their spread doesn't show this error, and how it's shared among the steps is unknown.", "A random 162 steps were searched again on PET-MAD alone, about three times as hard and from another seed. In rev-vdW-DF2 its top was over 0.1 eV lower (about 14% of a typical barrier) in 24, and that much higher in 11. Only 10 of the lower ones were converged saddles that lead to the products, and those were at most 0.5 eV lower.", "As a test of the program alone, VASP made r²SCAN+rVV10 single points on the same structures for 1099 steps of smaller fragments without spin. Its barriers differed from our DFT code's by a mean 0.004 eV (0.6% of their mean size), and by at most 0.03."], "outcome": "The top is a saddle that was converged on DFT's forces, with a negative curvature along its mode. DFT relaxations from its two sides gave the structures before and after it. Those could stop at 0.05 eV/Å, so either may be a shelf and no true minimum. It's the highest point of a path of several stages, not all of which DFT followed. The reactants are still whole on both sides of this saddle, so it only changes how they're bound. ", "top_above_the_reactants_eV": {"rev-vdW-DF2": 0.05, "r²SCAN+rVV10": -0.23, "optB88-vdW": 0.07, "RPBE": 0.22, "range": "0.45 eV, 316% of their mean size (0.30 eV without RPBE)"}, "top_above_the_free_molecule_eV": {"rev-vdW-DF2": -2.42, "r²SCAN+rVV10": -3.09, "optB88-vdW": -2.58, "RPBE": 0.21, "range": "3.30 eV, 159% of their mean size (0.67 eV without RPBE)", "signs": "differ, but only by RPBE's"}, "reaction_energy_eV": {"rev-vdW-DF2": -2.69, "r²SCAN+rVV10": -2.8, "optB88-vdW": -2.44, "RPBE": -2.45, "range": "0.36 eV, 14% of their mean size (0.36 eV without RPBE)", "signs": "agree"}, "rates": {"about": "By transition-state theory, at kT/h over the highest in free energy of the top and the two sides, with no tunnelling, diffusion or count of equivalent paths. Where two fragments meet, a constant is per site, and is to be multiplied by both coverages. The adsorbate's atoms vibrate harmonically on a rigid slab, with imaginary modes and those under 50 cm⁻¹ raised to that, which understates the entropy of what is loosely bound.", "°C": [200, 300, 400], "forward": {"rev-vdW-DF2_zero_point_change_to_the_top_eV": -0.03, "rev-vdW-DF2_prefactor_over_the_top_at_300_°C_per_s": "1.5e+12", "log10_rate_constant_per_s": {"rev-vdW-DF2": [11.9, 12.0, 12.0], "r²SCAN+rVV10": [13.0, 13.1, 13.1], "optB88-vdW": [11.7, 11.8, 11.9], "RPBE": [10.1, 10.5, 10.8], "range": [2.9, 2.6, 2.3], "range_without_RPBE": [1.3, 1.3, 1.2]}}, "backward": {"rev-vdW-DF2_zero_point_change_to_the_top_eV": 0.02, "rev-vdW-DF2_prefactor_over_the_top_at_300_°C_per_s": "3.5e+13", "log10_rate_constant_per_s": {"rev-vdW-DF2": [-15.9, -10.7, -7.1], "r²SCAN+rVV10": [-16.0, -10.6, -6.8], "optB88-vdW": [-13.4, -8.7, -5.4], "RPBE": [-15.2, -10.1, -6.6], "range": [2.6, 2.0, 1.7], "range_without_RPBE": [2.6, 2.0, 1.7]}}, "from_the_gas": {"about": "Of an ideal gas that is trapped at every collision, and then either leaves or takes this step, on 15 sites a nm².", "collisions_per_site_and_s_at_10_Pa": [5000.0, 4600.0, 4200.0], "log10_chance_per_collision": {"rev-vdW-DF2": [0.0, 0.0, 0.0], "r²SCAN+rVV10": [0.0, 0.0, 0.0], "optB88-vdW": [0.0, 0.0, 0.0], "RPBE": [-10.1, -9.7, -9.3], "range": [10.1, 9.7, 9.3], "range_without_RPBE": [0.0, 0.0, 0.0]}}}, "in_rev-vdW-DF2": {"apart": {"Ni(acac)2*": "Ni to 1 Si; C to 1 Si; O to 1 Si (×2)", "Ni(acac)*": "Ni to 2 Ni and 3 Si; C to 1 Si (×2); O to 1 Si", "acac*": "O to 1 Si (×2); C to 1 Si"}, "along_the_path": {"before": {"eV_against_the_top_on_the_structures_mesh": -0.07, "parting_Ni1–O15_Å": 1.94, "bonded": "Ni to 1 Si; C to 1 Si; O to 1 Si (×2)"}, "top": {"eV_against_the_top_on_the_structures_mesh": 0.0, "parting_Ni1–O15_Å": 1.95, "bonded": "Ni to 1 Si; C to 1 Si; O to 1 Si (×2)"}, "after": {"eV_against_the_top_on_the_structures_mesh": -0.78, "parting_Ni1–O15_Å": 2.12, "bonded": "Ni to 1 Ni and 3 Si; C to 1 Si (×2); O to 1 Si (×2)"}}, "at_the_top": {"bonds_to_the_slab_Å": {"Ni1–Si(s)": [2.77], "C6–Si(s)": [2.02], "O7–Si(s)": [1.75], "O15–Si(s)": [1.78]}, "own_bonds_Å": {"C2–C6": 1.52, "Ni1–O7": 2.03, "C6–O7": 1.47, "C6–C8": 1.49, "C8–C10": 1.35, "C10–C11": 1.49, "Ni1–O15": 1.95, "C10–O15": 1.41, "C16–C20": 1.5, "Ni1–O21": 1.87, "C20–O21": 1.27, "C20–C22": 1.42, "C22–C24": 1.43, "C24–C25": 1.5, "Ni1–O29": 1.88, "C24–O29": 1.27}, "bader_charge_e": -1.71, "bader_charges_e": {"Ni1": 0.89, "C2": 0.03, "C6": -0.09, "O7": -1.25, "C8": -0.03, "C10": 0.41, "C11": 0.04, "O15": -1.29, "C16": 0.0, "C20": 0.78, "O21": -1.08, "C22": -0.14, "C24": 0.78, "C25": 0.0, "O29": -1.09}, "work_function_eV": {"clean": 4.92, "with_it": 3.87}, "moment_of_the_cell_μB": 0.64, "largest_move_of_a_slab_atom_Å": 0.52, "wavenumbers_cm-1": "61i 54 74 79 90 99 104 111 112 116 130 168 173 185 196 222 230 242 254 258 270 313 324 363 397 403 412 438 455 479 520 558 588 603 614 679 687 765 809 811 855 916 918 925 983 993 998 999 1006 1009 1019 1058 1142 1161 1162 1249 1270 1332 1338 1349 1356 1385 1399 1407 1412 1416 1418 1425 1430 1431 1471 1505 1630 2914 2927 2928 2934 2973 2983 2990 2996 3008 3032 3048 3048 3072 3074", "structure_Å": "Ni1 0.00 0.00 1.94; C2 4.02 0.22 2.64; H3 4.38 1.09 2.08; H4 3.51 0.56 3.55; H5 4.89 -0.40 2.92; C6 3.06 -0.60 1.78; O7 1.94 0.27 1.41; C8 2.57 -1.82 2.48; H9 3.27 -2.29 3.18; C10 1.35 -2.37 2.35; C11 0.82 -3.53 3.11; H12 0.56 -4.35 2.42; H13 1.55 -3.90 3.84; H14 -0.11 -3.25 3.64; O15 0.42 -1.84 1.45; C16 -1.34 3.75 3.15; H17 -0.35 4.19 2.96; H18 -2.12 4.31 2.61; H19 -1.57 3.83 4.23; C20 -1.35 2.30 2.74; O21 -0.21 1.74 2.57; C22 -2.60 1.63 2.60; H23 -3.50 2.20 2.83; C24 -2.67 0.21 2.75; C25 -3.97 -0.42 3.17; H26 -4.81 0.02 2.61; H27 -3.94 -1.50 3.00; H28 -4.14 -0.22 4.24; O29 -1.68 -0.57 2.56; Si(s) 1.56 0.74 -0.23; Si(s) 3.88 -1.22 0.04; Si(s) 0.69 -2.25 -0.26"}}, "notes": ["Ni(acac)2* is taken as it lands from the gas, with no full bond from its Ni to the slab. A form with one may be much lower, and may be the one in which it lands on another face.", "Whatever has over nine atoms other than H is in a wider cell than the rest. Each energy is taken against its own cell's clean slab.", "The top's structure and vibrations were found without spin. Its single point has spin, which lowers it by 0.04 eV in rev-vdW-DF2.", "In r²SCAN+rVV10 the top lies below the reactants or the products, so the barrier is only the rise to the higher of those."], "run_times": ["a search for a fragment's poses with the learned potential PET-MAD (149 atoms): 3,573 s on 16 vCPUs (AMD EPYC).", "a search for a step's saddles with the learned potential PET-MAD (149 atoms): 4,049 s on 16 vCPUs (AMD EPYC).", "rev-vdW-DF2 search for a saddle and its ends in our DFT code, with the learned potential PET-MAD choosing the steps, 3 runs (149 atoms): 902 to 6,763 s each on 16 vCPUs (AMD EPYC, Intel Xeon).", "rev-vdW-DF2 relaxation of a slab in our DFT code (120 atoms): 55 s on 16 vCPUs (AMD EPYC).", "rev-vdW-DF2 single point on a slab in our DFT code, with a search for lower electronic states, 3 runs (120 to 149 atoms): 36 to 1,584 s each on 16 vCPUs (AMD EPYC, Intel Xeon).", "r²SCAN+rVV10 single point on a slab in our DFT code, with a search for lower electronic states (120 atoms): 214 s on 16 vCPUs (AMD EPYC).", "optB88-vdW single point on a slab in our DFT code, with a search for lower electronic states (120 atoms): 69 s on 16 vCPUs (AMD EPYC).", "RPBE single point on a slab in our DFT code, with a search for lower electronic states (120 atoms): 54 s on 16 vCPUs (AMD EPYC).", "searches for saddles and their ends with a learned potential, and not DFT (149 atoms): 35 s on one shared H100.", "r²SCAN+rVV10 single point on a slab in our DFT code, with a search for lower electronic states (149 atoms): 1,276 s on 32 vCPUs (Intel Xeon).", "optB88-vdW single point on a slab in our DFT code, with a search for lower electronic states (149 atoms): 263 s on 32 vCPUs (AMD EPYC).", "RPBE single point on a slab in our DFT code, with a search for lower electronic states (149 atoms): 290 s on 32 vCPUs (AMD EPYC).", "rev-vdW-DF2 force constants of an adsorbate by finite differences in our DFT code, 5 runs (149 atoms): 1,785 to 2,637 s each on 16 vCPUs (AMD EPYC, Intel Xeon)."]}